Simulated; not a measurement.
{"formula": "EuF3", "space_group": "Pnma", "property": "an error bar on a formation energy", "method": {"name": "BEEF-vdW's ensemble, starting from the crystal as relaxed in r²SCAN", "program": "VASP 6.6.1", "settings": {"compare": "elements"}, "run_in": "BEEF-vdW", "as_run": ["Energies in BEEF-vdW, by VASP. Each spread is one standard deviation over its ensemble of functionals, with the structures and densities held.", "The crystal was relaxed again in BEEF-vdW, from its ground state's magnetic order, and its volume grew by 7.9%."], "by_quantity": ["formation energy: BEEF-vdW, with its ensemble's spread"], "in_general": "The crystal, its elements and competing phases are relaxed in BEEF-vdW, which has an ensemble of variants (Wellendorff et al., 2012). All variants are GGAs with the same dispersion, so their spread misses shared errors. Of our 124 nonmagnetic compounds, 65% had a measured enthalpy within one spread. BEEF-vdW's formation enthalpies averaged 0.18 eV per atom too shallow for insulators, 0.12 for carbides, nitrides and borides, and about right for intermetallics. VASP gives the energies, their parts, forces and stresses, and ASE makes the ensemble's members from the parts. Our own scripts step the structures to their minima, take differences between phases, and work out the members' spread and shares."}, "notes": ["Energies in BEEF-vdW, by VASP. Each spread is one standard deviation over its ensemble of functionals, with the structures and densities held.", "It wasn't set against any competing phase.", "All the ensemble's functionals are GGAs, so its spread leaves out what a U or exact exchange would do to d or f electrons with moments. Our 124 test compounds had no moments."], "values": {"formation_energy_in_BEEF-vdW_in_eV_per_atom": -3.654, "spread_of_the_formation_energy_over_BEEF-vdW's_ensemble_in_eV_per_atom": 0.256}, "structure": {"cell": {"a": 6.64, "b": 7.017, "c": 4.368}, "sites": [["Eu", "4c", 0.133, 0.25, 0.0642], ["F", "4c", 0.4817, 0.25, 0.9267], ["F", "8d", 0.1652, 0.5657, 0.8961]], "relaxed_in": "r²SCAN", "starting_structure": "a measured one from the Crystallography Open Database"}, "notes_on_the_results": {"notes": ["The crystal was relaxed again in BEEF-vdW, from its ground state's magnetic order, and its volume grew by 7.9%.", "Formation energy: −3.654 eV per atom, with a spread of 0.256, from distorted bcc Eu (space group Cmme, antiferromagnetic in BEEF-vdW) and F₂ molecules."], "on_the_method": {"uncertainty_of_the_calculation": {"formation energy": "0.26 eV per atom"}}}, "run_times": {"this_calculation": ["VASP, BEEF-vdW single point (32 atoms, 16 k-points, spin-polarised, light settings): 5.7 min on 32 vCPUs (AMD EPYC).", "The learned potential PET-OMat, finite-difference Hessian to precondition DFT's relaxation, 2 runs (32 atoms): 12 s each on 4 vCPUs (AMD EPYC).", "VASP, BEEF-vdW relaxation, 2 runs (32 atoms, spin-polarised): 71 min (120 k-points, 3 steps) and 7.2 h (60 k-points, 8 steps) on 32 vCPUs.", "VASP, BEEF-vdW single point with its error ensemble (32 atoms, 120 k-points, spin-polarised): 39 min on 32 vCPUs (Intel Xeon).", "VASP, BEEF-vdW single point with its error ensemble, 2 runs: 3.0 min (2 atoms, 1 k-point) and 6.0 min (4 atoms, 576 k-points, spin-polarised) on 16 vCPUs (Intel Xeon).", "Together these used 296 vCPU-hours."]}}